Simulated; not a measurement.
{"formula": "C9H7Cl2NO", "space_group": "P-1", "property": "relaxed structure and formation energy", "method": {"name": "r²SCAN+rVV10", "program": "dft", "known_error": "On molecular and organic crystals with hydrogen in our tests, none with a Hubbard U, it put 14 formation energies 0.1 eV per atom below their measured enthalpies, and made volumes 5% too small, on average. Its competing phases and elements may have used any of our builds. Put on one zero, their energies agreed within 0.13 meV per atom in nine of ten, but about one magnetic run in fifty ended in another state."}, "notes": ["The hull is built from a list of measured and predicted phases of these elements, in the same method. Most of those were relaxed by a learned potential and then loosely by DFT, which in a few left the potential's cell as it was.", "The formation energy leaves out zero-point energy, which matters with so much hydrogen, and in our tests those of compounds rich in N–H bonds lay 0.06 to 0.19 eV per atom below their measured enthalpies.", "The cohesive energy is relative to free atoms, and not to free molecules.", "An organic compound can lie far above the hull and still keep, since its bonds change only over high barriers.", "The groups are judged by their atoms' distances, and leave out bonds to metals.", "A label such as C1 counts that element's sites, in the structure's order.", "The formation energy is relative to graphite, H₂ molecules, O₂ molecules, N₂ molecules and Cl₂ molecules.", "Our list of phases has no other structure of this formula, so none was compared."], "caution": "Some of these results are doubtful; see the notes after them.", "structure": {"cell": {"a": 7.33, "b": 7.636, "c": 8.085, "alpha": 72.21, "beta": 80.09, "gamma": 83.79}, "sites": [["C", "2i", 0.0608, 0.235, 0.4958], ["C", "2i", 0.0892, 0.5232, 0.7178], ["C", "2i", 0.0797, 0.5105, 0.1786], ["C", "2i", 0.1051, 0.6643, 0.5557], ["C", "2i", 0.1074, 0.9443, 0.2418], ["C", "2i", 0.235, 0.2685, 0.3878], ["C", "2i", 0.2412, 0.4066, 0.2301], ["C", "2i", 0.2726, 0.7145, 0.4437], ["C", "2i", 0.2747, 0.8541, 0.2884], ["H", "2i", 0.0926, 0.6198, 0.0554], ["H", "2i", 0.0972, 0.0532, 0.1205], ["H", "2i", 0.1723, 0.0271, 0.6953], ["H", "2i", 0.3725, 0.4356, 0.145], ["H", "2i", 0.4012, 0.6431, 0.4822], ["H", "2i", 0.4024, 0.8966, 0.2022], ["H", "2i", 0.4841, 0.1626, 0.3486], ["O", "2i", 0.38, 0.1614, 0.4475], ["N", "2i", 0.0509, 0.0999, 0.652], ["Cl", "2i", 0.2841, 0.3893, 0.7858], ["Cl", "2i", 0.3333, 0.8462, 0.8587]], "relaxed_in": "r²SCAN+rVV10", "before_relaxation": {"source": "a measured one from the Crystallography Open Database", "space_group": "P-1", "cell": {"a": 7.398, "b": 7.661, "c": 8.454, "alpha": 72.4, "beta": 76.8, "gamma": 84.62}, "sites": [["C", "2i", 0.0626, 0.2324, 0.4967], ["C", "2i", 0.079, 0.5405, 0.7099], ["C", "2i", 0.0904, 0.4914, 0.1827], ["C", "2i", 0.1003, 0.6733, 0.5491], ["C", "2i", 0.1109, 0.9362, 0.2385], ["C", "2i", 0.2395, 0.2643, 0.3842], ["C", "2i", 0.25, 0.3925, 0.2289], ["C", "2i", 0.2706, 0.7213, 0.4323], ["C", "2i", 0.276, 0.851, 0.2792], ["H", "2i", 0.101, 0.5813, 0.0755], ["H", "2i", 0.1134, 0.0245, 0.1313], ["H", "2i", 0.155, 0.038, 0.689], ["H", "2i", 0.3665, 0.4149, 0.1515], ["H", "2i", 0.3827, 0.6627, 0.4604], ["H", "2i", 0.391, 0.8827, 0.2015], ["H", "2i", 0.466, 0.161, 0.366], ["O", "2i", 0.3821, 0.1634, 0.4431], ["N", "2i", 0.0496, 0.105, 0.6517], ["Cl", "2i", 0.2717, 0.4115, 0.7698], ["Cl", "2i", 0.3148, 0.8623, 0.8535]]}}, "values": {"formation_energy_eV_per_atom": -0.221, "energy_above_hull_meV_per_atom": 233, "cohesive_energy_eV_per_atom": 5.02, "band_gap_eV": 1.98, "gap_is_direct": false, "least_direct_gap_eV": 2.06, "density_g_per_cm3": 1.69, "volume_Å3_per_atom": 10.59, "magnetic_order": "none", "covalent_groups_of_non_metals_per_formula_unit": {"C9H7ClNO": 1}, "dimensions_of_bonding": 0, "is_polar": false, "nearest_neighbours_Å": {"H–O": 1.0, "H–N": 1.05, "C–H": 1.08, "C–N": 1.33, "C–O": 1.33, "C–C": 1.37, "C–Cl": 1.73, "H–Cl": 1.97}, "neighbours": {"C1": "1 N at 1.36 Å and 2 C at 1.42 Å", "C2": "2 C at 1.37 and 1.42 Å (121° apart) and 1 Cl at 1.73 Å", "C3, C7, C8 and C9": "1 H at 1.08 Å and 2 C at 1.37 to 1.41 Å (C–C–C 119 to 121°)", "C4": "3 C (1 at 1.41 and 2 at 1.42 Å)", "C5": "1 H at 1.08 Å, 1 N at 1.33 Å and 1 C at 1.39 Å (N–C–C 121°)", "C6": "1 O at 1.33 Å and 2 C at 1.38 and 1.42 Å", "H1, H2, H4, H5 and H6": "1 C at 1.08 Å", "H3": "1 N at 1.05 Å, facing 1 Cl at 2.03 Å (N–H···Cl 158°)", "H7": "1 O at 1.00 Å, facing 1 Cl at 1.97 Å (O–H···Cl 173°)", "O": "1 H at 1.00 Å and 1 C at 1.33 Å", "N": "1 H at 1.05 Å and 2 C at 1.33 and 1.36 Å (C–N–C 123°)", "Cl1": "1 C at 1.73 Å", "Cl2": "2 H at 1.97 and 2.03 Å (88° apart)"}, "lowest_mixture_of_other_formulas": [{"formula": "C", "share_of_atoms": 0.45}, {"formula": "NH4Cl", "space_group": "P-43m", "share_of_atoms": 0.3, "formation_energy_eV_per_atom": -0.706, "structure_is_from": "the Materials Project"}, {"formula": "(H3O)Cl", "space_group": "R3m", "share_of_atoms": 0.25, "formation_energy_eV_per_atom": -0.969, "structure_is_from": "the Materials Project"}], "energy_above_that_mixture_meV_per_atom": 233}, "measured": ["Measured at 183 K: a = 7.398 Å, b = 7.661 Å, c = 8.454 Å, α = 72.40°, β = 76.80° and γ = 84.62° (Vranec et al., Acta Crystallographica C, 2012; COD 2018706). The relaxed volume is 4.7% smaller. In the measured cell, the relaxed fractional coordinates put every atom but H within 0.22 Å of its measured place, and every H within 0.31 Å. A measured place of H is often rough, above all where it was found with X-rays, which hardly see H and put it too near the atom that it is bonded to.", "Measured: volume 11.11 Å³/atom (183 K, diffraction)."], "notes_on_the_results": {"notes": ["DFT reaches this structure both by itself and after a learned potential has taken the relaxation's first steps. No distortion of lower symmetry was looked for, except any that an order of spins or orbitals brings, so the crystal may be unstable against one.", "The strongest bonds, judged by their lengths, form separate C₉H₇ONCl groups and single Cl atoms, and the shortest contact between those is H–Cl at 1.97 Å. Between atoms other than H it is O–O at 2.86 Å.", "No moments survive from a start with parallel spins.", "The band gap is indirect, from the zone-boundary point k = (0.5, 0, 0.5) to the zone-boundary point k = (0.5, 0, 0). The least direct gap lies at the zone-boundary point k = (0.5, 0, 0.5). Here k is in the reciprocal axes of the conventional cell.", "In our tests on crystals of molecules, so narrow a gap in r²SCAN+rVV10 was typically 25 to 40% narrower than HSE06's, which may itself be too narrow."]}, "run_times": {"relaxation_and_ground_state": ["The learned potential PET-MAD, first guess at the structure, which DFT may not use (40 atoms): 27 s on 4 vCPUs (AMD EPYC).", "r²SCAN+rVV10 single point, 2 runs (40 atoms, 3×3×3 k-mesh, spin-polarised): 10 to 11 s each on 16 vCPUs (AMD EPYC).", "r²SCAN+rVV10 relaxation, 5 runs (40 atoms): from 11 s (24 k-points, 2 steps) to 42 s (3×3×3 k-mesh, 18 steps) on 16 vCPUs (AMD EPYC), summing to 1.9 min.", "r²SCAN+rVV10 single point with band energies, 2 runs (40 atoms, 24 k-points): 13 s (bands at 67 k-points) and 21 s (bands at 106 k-points) on 16 vCPUs (AMD EPYC).", "Together these used 46 vCPU-minutes."]}}